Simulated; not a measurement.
{"formula": "AgCd2GaS4", "space_group": "Pmn2_1", "property": "second-order optical susceptibility", "method": {"name": "r²SCAN perturbation theory to third order, for the electrons at low frequency with the ions held", "program": "The DFT code, with our own scripts for the figures over directions", "known_error": "In our tests on 17 crystals with gaps over 1.5 eV in r²SCAN, a main entry was typically 15% from the one measured with infrared light and at worst 3 times it, in NaNO₂, and small entries were far rougher."}, "notes": ["The response has local fields but no excitons, and keeps r²SCAN's own gap, which is about 1.6 eV on its k-mesh, though a mesh can miss the band edges.", "d is half of χ⁽²⁾, in Voigt's notation with x, y and z along a, b and c. Symmetry, and Kleinman's at low frequency, gives the entries that aren't listed, and all change sign in the inverted crystal.", "A powder's d is Kurtz and Perry's root mean square over orientations, which ignores phase matching. The largest d is a size, without its sign.", "The remaining notes are on the crystal's structure and ground state.", "r²SCAN puts Cu's and Ag's filled d levels too high, so such a compound's gap is typically 0.6 to 1.1 eV too narrow, and can close."], "values": {"powder_d_pm_per_V": 7.05, "largest_d_with_pump_and_harmonic_polarised_alike_pm_per_V": 13.3, "light_polarised_for_that_d": "along c", "d_pm_per_V": {"d33": -13.3, "d31": 6.4, "d32": 6.26}, "refractive_indices_for_light_polarised": {"along a": 2.39, "along b": 2.376, "along c": 2.408}, "miller_ratio_pm_per_V": 0.067}, "structure": {"cell": {"a": 8.179, "b": 6.925, "c": 6.632}, "sites": [["Ag", "2a", 0, 0.1595, 0], ["Cd", "4b", 0.2471, 0.324, 0.496], ["Ga", "2a", 0, 0.8227, 0.4998], ["S", "2a", 0, 0.1338, 0.6144], ["S", "2a", 0, 0.8198, 0.1556], ["S", "4b", 0.2325, 0.675, 0.6125]], "relaxed_in": "r²SCAN", "starting_structure": "a measured one from the Crystallography Open Database"}, "ground_state": {"method": "r²SCAN", "program": "dft", "energy_above_hull_meV_per_atom": 0, "magnetic_order": "none"}, "notes_on_the_results": {"notes": ["Miller's ratio is the powder's d over the cube of the mean linear susceptibility. The run bounds its own numerical error at 0.55 pm/V in an entry of d."]}, "run_times": {"this_property": ["r²SCAN DFPT Raman tensors and χ⁽²⁾ with their ground state (16 atoms, 48 k-points, 8×8×8 k-mesh for the field's response in a reduced basis): 28 min on 16 vCPUs (AMD EPYC)."]}}